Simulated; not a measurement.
{"material": "amorphous SiO₂/largely crystalline HfO₂ with an oxide layer of 75% Pa and 25% Nb", "family": "dipole layers between amorphous silica and largely crystalline hafnia", "design": {"dopant": "Nb", "codopant": "Pa", "share": 75}, "added_cations_1e14_per_cm2": {"Nb": 1.81, "Pa": 5.44}, "method": "Learned potentials made this structure. NEP89 quenched the two films, and PET-MAD relaxed them, and then, with every mass set to 25 u, melted the middle of the stack at 5000 K, held it at 3200 K for 4.5 ps, cooled it to 1400 K in 9 ps and then to 100 K, and relaxed it. r²SCAN at 500 eV (PAW, Γ point, dipole correction) then relaxed it for up to 12 steps, towards 0.12 eV/Å. Atoms tagged 0 stayed where the potentials put them, and those tagged 2 moved as one body. The undoped stacks' and crystalline oxides' values were calculated beforehand in the DFT code, with the same PAW files. A threshold shift is the vacuum step of a blank, which is the same stack with a layer of HfO₂, less this stack's.", "check_against_measurements": "This method missed its check: for six elements, differences between mean shifts were 0.32 V off, where 0.25 was allowed and predicting no change gives 0.44. That supports a large change's direction, and not its size. The other quantities are unchecked. No measured shift was compared for Nb. No measured shift was compared for Pa.", "limits": "There is no silicon channel, gate metal or fixed charge, and the layer was put at the interface by hand. The potentials have no explicit long-range electrostatics. PET-MAD's energies favour large dipoles more than r²SCAN's do, so it probably exaggerates differences between layers. The slab's free faces can set its gap. The melt's height is fixed by an assumed volume for each oxide, which the added thickness mostly repeats.", "note": "This is one small glass. Its step scatters from glass to glass by 0.6 to 1.2 V, depending on the layer, so only the mean of many is a prediction. A state's shares are as the DFT code divides it among the atoms, and another division would give other shares.", "zero_of_the_shifts": "The blank only adds HfO₂ to HfO₂, which should shift nothing, yet its vacuum step lies 0.26 ± 0.05 V from that of the stack with no layer, for an unknown cause. So the zero of these shifts is unsure by about that much, and those from the blank were mostly more negative than the measured ones. This layer's mean shift is negative from the blank and positive from the stack with no layer, so the calculation doesn't show which way it moves a threshold.", "threshold_shift_of_all_cells_V": {"mean": -0.155, "standard_error": 0.06, "cells": 128, "mean_from_the_stack_with_no_layer": 0.11}, "r2SCAN": {"vacuum_step_hafnia_less_silica_eV": -1.721, "slab_gap_eV": 3.081, "highest_filled_state_shares": {"Si": 0.0, "O": 0.9, "Hf": 0.02, "Pa": 0.08, "Nb": 0.0}, "lowest_empty_state_shares": {"Si": 0.0, "O": 0.1, "Hf": 0.01, "Pa": 0.89, "Nb": 0.01}, "threshold_shift_V": 0.248, "largest_force_left_eV_per_angstrom": 0.108, "dopants": {"Nb": {"effective_coordination_number": 4.46, "oxygen_bond_angstrom": 1.902, "share_of_its_oxygens_on_Si": 0.1, "share_of_its_oxygens_on_Hf": 0.9}, "Pa": {"effective_coordination_number": 5.08, "oxygen_bond_angstrom": 2.157, "share_of_its_oxygens_on_Si": 0.33, "share_of_its_oxygens_on_Hf": 0.59}}, "Si_O_Si_bridges": 41, "oxygens_on_one_Si": 14, "O_O_bonds": 0}, "structure_from_the_learned_potentials": {"cell_angstrom": [10.5, 10.5, 30.0], "elements": "Si Si O O O O O Si O O Si O O O Si O O O Si O O Si Si O O O O Si O O O O Si O Si O Si O Si O O O O O Si O Si Si Si O O Si Si O O O O O O Si O O O O O Si O Si Si O Si O O O O Hf O Hf Hf Hf O O O O O O Hf Hf Hf O O O Hf Hf Hf O O O O O Hf O O O O Hf Hf O O Hf O Hf O O O Hf Hf O O O Hf Hf O O Hf O Hf Hf O Hf O Hf O O O O O O O O O O O O Pa Nb O Pa O O O Pa O O O O O O Pa O O O O O Pa O O Nb O Pa O O", "tags": "0001110101000000110010010001101100011110110111111000000001011011000101102221221221121121121221121121222211112222121212121211112221221111111122221111111111111111111111111111", "positions_angstrom": [[7.484, 8.54, 6.301], [7.099, 0.85, 6.289], [1.597, 6.34, 5.958], [3.986, 2.509, 12.874], [4.424, 6.813, 10.326], [8.368, 10.421, 11.671], [4.735, 9.194, 8.967], [0.546, 0.454, 12.918], [6.748, 2.186, 5.423], [0.278, 0.718, 11.314], [2.865, 2.581, 6.426], [6.34, 3.605, 7.533], [8.898, 7.745, 6.347], [1.711, 3.65, 5.989], [1.023, 4.974, 6.6], [5.766, 0.5, 7.189], [1.527, 7.528, 12.554], [5.986, 5.824, 12.255], [5.43, 6.338, 6.064], [4.28, 2.982, 5.786], [6.222, 3.111, 11.708], [6.027, 9.98, 8.44], [9.657, 0.68, 8.119], [9.895, 3.05, 11.367], [5.428, 6.012, 7.679], [2.886, 7.628, 7.915], [1.308, 4.886, 8.202], [3.319, 5.674, 10.661], [1.931, 6.329, 10.146], [9.919, 5.189, 6.408], [6.793, 0.148, 9.677], [8.229, 4.789, 12.147], [6.574, 5.019, 8.316], [10.076, 2.051, 8.914], [5.82, 3.424, 5.992], [1.763, 2.622, 10.276], [5.075, 1.954, 11.807], [3.943, 8.54, 12.711], [2.445, 8.742, 12.016], [6.456, 7.503, 5.635], [4.295, 1.819, 10.359], [10.08, 5.388, 10.384], [7.07, 8.876, 7.849], [0.242, 4.98, 13.025], [6.748, 4.617, 11.5], [6.649, 4.887, 9.901], [9.789, 4.596, 11.772], [4.133, 3.099, 14.375], [8.082, 9.779, 10.236], [3.097, 2.569, 8.025], [2.08, 8.963, 5.829], [1.762, 10.338, 6.66], [2.645, 7.499, 6.311], [8.332, 1.097, 7.309], [2.472, 10.2, 8.103], [7.482, 9.965, 5.489], [10.321, 6.966, 8.359], [2.591, 8.935, 10.384], [4.007, 6.961, 5.621], [0.649, 5.908, 9.302], [2.751, 7.138, 15.084], [2.395, 1.121, 5.905], [9.321, 10.004, 9.194], [3.722, 4.323, 9.871], [0.201, 0.15, 6.989], [9.241, 6.435, 7.238], [7.943, 5.784, 7.929], [0.256, 2.078, 10.44], [3.154, 8.936, 8.837], [7.551, 8.258, 10.46], [3.218, 2.806, 9.618], [5.884, 4.93, 5.337], [5.552, 4.232, 22.647], [5.554, 7.732, 22.64], [8.079, 0.739, 22.841], [0.231, 7.452, 20.515], [8.076, 7.737, 22.838], [4.295, 0.732, 24.224], [5.347, 0.497, 20.564], [9.545, 4.234, 24.236], [2.825, 7.729, 22.831], [5.712, 0.582, 12.39], [1.147, 0.162, 18.581], [0.304, 0.745, 22.643], [1.587, 9.343, 20.889], [2.06, 6.395, 21.04], [4.296, 4.23, 24.23], [2.892, 9.633, 18.954], [8.031, 9.968, 19.278], [5.585, 2.484, 24.604], [0.868, 5.373, 15.831], [0.301, 4.232, 22.653], [9.545, 7.735, 24.225], [9.406, 6.186, 16.051], [2.567, 2.762, 19.042], [3.146, 2.478, 24.659], [3.551, 0.977, 19.708], [2.196, 8.694, 17.18], [0.337, 9.487, 24.587], [6.836, 8.536, 13.244], [1.713, 9.483, 23.12], [0.303, 7.731, 22.642], [2.829, 0.735, 22.834], [3.146, 9.48, 24.645], [9.915, 10.226, 13.878], [0.299, 0.541, 20.403], [6.836, 8.5, 16.578], [9.066, 1.083, 19.698], [8.395, 5.99, 24.658], [9.548, 0.736, 24.228], [5.556, 0.742, 22.645], [1.709, 2.482, 23.133], [8.549, 9.65, 17.253], [5.584, 9.483, 24.592], [7.894, 2.018, 13.848], [6.961, 5.985, 23.129], [1.943, 5.912, 13.648], [8.076, 4.236, 22.85], [1.598, 2.639, 17.244], [3.146, 5.985, 24.656], [7.633, 6.236, 19.296], [6.964, 9.487, 23.128], [1.383, 2.275, 20.635], [9.046, 6.356, 20.623], [7.31, 3.361, 15.092], [6.358, 2.398, 20.995], [4.294, 7.73, 24.219], [1.709, 5.98, 23.132], [8.398, 9.486, 24.656], [3.984, 7.279, 20.908], [0.335, 5.987, 24.604], [6.961, 2.486, 23.135], [6.243, 0.486, 18.721], [6.907, 2.268, 16.631], [6.904, 9.726, 20.987], [1.963, 10.456, 15.376], [5.795, 6.07, 20.821], [4.924, 7.904, 16.272], [9.021, 4.311, 15.353], [6.289, 10.171, 15.539], [8.397, 2.485, 24.663], [5.585, 5.984, 24.596], [0.337, 2.482, 24.607], [2.825, 4.231, 22.847], [0.758, 3.003, 15.432], [5.283, 1.39, 17.059], [4.319, 1.79, 15.384], [5.746, 7.83, 11.614], [0.832, 1.892, 13.66], [9.999, 1.431, 16.155], [3.201, 5.379, 12.242], [2.234, 6.486, 17.39], [8.798, 5.811, 17.813], [4.093, 10.301, 17.346], [10.488, 7.952, 15.896], [6.649, 4.461, 19.045], [4.264, 9.234, 20.633], [2.771, 3.967, 14.675], [0.096, 9.941, 16.381], [7.788, 7.218, 15.518], [2.521, 4.777, 18.326], [1.922, 10.079, 12.777], [3.85, 3.828, 20.304], [3.534, 7.514, 19.001], [3.571, 9.166, 15.391], [4.435, 2.649, 17.998], [5.495, 3.968, 14.588], [5.598, 4.075, 20.512], [9.639, 9.114, 20.158], [7.514, 0.005, 13.583], [7.012, 8.007, 18.593], [0.661, 7.085, 18.626]]}, "structure_after_r2SCAN": {"cell_angstrom": [10.5, 10.5, 30.0], "elements": "Si Si O O O O O Si O O Si O O O Si O O O Si O O Si Si O O O O Si O O O O Si O Si O Si O Si O O O O O Si O Si Si Si O O Si Si O O O O O O Si O O O O O Si O Si Si O Si O O O O Hf O Hf Hf Hf O O O O O O Hf Hf Hf O O O Hf Hf Hf O O O O O Hf O O O O Hf Hf O O Hf O Hf O O O Hf Hf O O O Hf Hf O O Hf O Hf Hf O Hf O Hf O O O O O O O O O O O O Pa Nb O Pa O O O Pa O O O O O O Pa O O O O O Pa O O Nb O Pa O O", "tags": "0001110101000000110010010001101100011110110111111000000001011011000101102221221221121121121221121121222211112222121212121211112221221111111122221111111111111111111111111111", "positions_angstrom": [[7.484, 8.54, 6.301], [7.099, 0.85, 6.289], [1.597, 6.34, 5.958], [3.914, 2.592, 12.777], [4.43, 6.855, 10.315], [8.382, 10.489, 11.635], [4.735, 9.194, 8.967], [0.601, 0.572, 12.884], [6.748, 2.186, 5.423], [0.317, 0.742, 11.272], [2.865, 2.581, 6.426], [6.34, 3.605, 7.533], [8.898, 7.745, 6.347], [1.711, 3.65, 5.989], [1.023, 4.974, 6.6], [5.766, 0.5, 7.189], [1.464, 7.637, 12.481], [6.037, 5.901, 12.218], [5.43, 6.338, 6.064], [4.28, 2.982, 5.786], [6.189, 3.182, 11.703], [6.027, 9.98, 8.44], [9.657, 0.68, 8.119], [9.876, 3.061, 11.336], [5.428, 6.012, 7.679], [2.886, 7.628, 7.915], [1.308, 4.886, 8.202], [3.321, 5.714, 10.649], [1.922, 6.342, 10.14], [9.919, 5.189, 6.408], [6.79, 0.158, 9.672], [8.23, 4.774, 12.182], [6.574, 5.019, 8.316], [10.076, 2.051, 8.914], [5.82, 3.424, 5.992], [1.762, 2.698, 10.274], [5.044, 2.027, 11.762], [3.93, 8.636, 12.652], [2.425, 8.823, 11.979], [6.456, 7.503, 5.635], [4.298, 1.846, 10.313], [10.062, 5.404, 10.375], [7.07, 8.876, 7.849], [0.251, 5.003, 12.992], [6.759, 4.661, 11.484], [6.672, 4.899, 9.896], [9.79, 4.601, 11.753], [4.068, 3.221, 14.262], [8.092, 9.802, 10.218], [3.097, 2.569, 8.025], [2.08, 8.963, 5.829], [1.762, 10.338, 6.66], [2.645, 7.499, 6.311], [8.332, 1.097, 7.309], [2.472, 10.2, 8.103], [7.482, 9.965, 5.489], [10.321, 6.966, 8.359], [2.569, 8.97, 10.361], [4.007, 6.961, 5.621], [0.645, 5.909, 9.294], [2.744, 7.363, 14.95], [2.395, 1.121, 5.905], [9.327, 9.995, 9.182], [3.735, 4.36, 9.872], [0.201, 0.15, 6.989], [9.241, 6.435, 7.238], [7.943, 5.784, 7.929], [0.27, 2.11, 10.414], [3.154, 8.936, 8.837], [7.535, 8.298, 10.467], [3.216, 2.849, 9.602], [5.884, 4.93, 5.337], [5.483, 4.477, 22.414], [5.485, 7.977, 22.408], [8.01, 0.983, 22.609], [0.199, 7.701, 20.276], [8.008, 7.982, 22.606], [4.226, 0.977, 23.992], [5.294, 0.736, 20.356], [9.476, 4.479, 24.004], [2.756, 7.974, 22.599], [5.724, 0.689, 12.373], [1.075, 0.317, 18.363], [0.236, 0.99, 22.41], [1.546, 9.597, 20.665], [2.011, 6.648, 20.816], [4.228, 4.475, 23.997], [2.851, 9.865, 18.774], [7.999, 10.203, 19.068], [5.516, 2.729, 24.372], [0.857, 5.596, 15.633], [0.232, 4.477, 22.421], [9.476, 7.98, 23.992], [9.372, 6.394, 15.877], [2.542, 3.048, 18.811], [3.077, 2.723, 24.426], [3.513, 1.219, 19.46], [2.208, 8.93, 16.953], [0.268, 9.732, 24.355], [6.794, 8.687, 13.151], [1.645, 9.728, 22.887], [0.234, 7.976, 22.41], [2.76, 0.98, 22.601], [3.078, 9.725, 24.413], [9.949, 10.359, 13.823], [0.236, 0.795, 20.18], [6.775, 8.652, 16.434], [9.019, 1.332, 19.446], [8.327, 6.235, 24.425], [9.48, 0.981, 23.995], [5.487, 0.987, 22.412], [1.641, 2.727, 22.9], [8.499, 9.837, 17.036], [5.516, 9.728, 24.359], [7.888, 2.152, 13.718], [6.892, 6.23, 22.897], [1.919, 6.058, 13.605], [8.008, 4.48, 22.618], [1.564, 2.844, 17.059], [3.078, 6.23, 24.423], [7.621, 6.454, 19.1], [6.895, 9.732, 22.896], [1.337, 2.512, 20.373], [9.035, 6.597, 20.408], [7.291, 3.57, 14.855], [6.299, 2.632, 20.757], [4.225, 7.974, 23.987], [1.64, 6.224, 22.9], [8.329, 9.73, 24.424], [3.954, 7.519, 20.699], [0.267, 6.232, 24.371], [6.892, 2.731, 22.902], [6.217, 0.728, 18.514], [6.883, 2.471, 16.38], [6.853, 9.978, 20.758], [1.924, 10.672, 15.25], [5.798, 6.306, 20.624], [4.856, 8.125, 16.141], [9.014, 4.474, 15.234], [6.202, 10.324, 15.379], [8.329, 2.73, 24.431], [5.516, 6.228, 24.364], [0.268, 2.727, 24.374], [2.757, 4.476, 22.614], [0.649, 3.228, 15.276], [5.28, 1.623, 16.923], [4.256, 1.908, 15.253], [5.732, 7.88, 11.587], [0.884, 2.04, 13.544], [9.994, 1.614, 15.957], [3.218, 5.488, 12.24], [2.245, 6.745, 17.157], [8.839, 6.039, 17.66], [4.082, 10.522, 17.16], [10.413, 8.144, 15.713], [6.602, 4.718, 18.802], [4.208, 9.484, 20.446], [2.718, 4.092, 14.586], [0.097, 10.115, 16.265], [7.684, 7.32, 15.397], [2.469, 5.033, 18.113], [1.973, 10.174, 12.758], [3.802, 4.133, 20.094], [3.518, 7.766, 18.805], [3.598, 9.459, 15.213], [4.451, 2.941, 17.808], [5.425, 4.101, 14.443], [5.561, 4.319, 20.28], [9.587, 9.368, 19.962], [7.537, 0.137, 13.512], [6.96, 8.216, 18.422], [0.675, 7.393, 18.386]]}, "run_times": ["melt and quench of 2 cells with the learned potential PET-MAD, 64 runs (172 atoms): 2,257 to 5,533 s each on 4 vCPUs (AMD EPYC, Intel Xeon).", "r²SCAN relaxation, 128 runs (172 atoms): 308 to 2,374 s each on 16 vCPUs (AMD EPYC, Intel Xeon).", "HSE06 single point, 4 runs (172 atoms): 555 to 691 s each on 16 vCPUs (AMD EPYC)."]}